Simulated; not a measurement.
{"formula": "Cs3MgF5", "space_group": "I4/mcm", "property": "effective masses", "method": {"name": "r²SCAN without spin–orbit coupling or phonons, as the bare bands' conductivity masses, averaged over each edge's carriers at 300 K", "program": "The DFT code and BoltzTraP2 26.3.1", "known_error": "In our tests against HSE06 with spin–orbit coupling, r²SCAN's mean masses were 8% off for the electrons of 12 semiconductors and 13% off for the holes of nine, which were mostly too light."}, "notes": ["A carrier's mass is the harmonic mean over directions.", "The distance to the next band is the least at one k-point, among the states within 0.1 eV of the edge.", "Values are capped at 50 mₑ. A heavier mass is only rough, and the interpolation's noise can make it far too light.", "The remaining notes are on the crystal's structure and ground state.", "The gap of a halide in r²SCAN is typically 25 to 35% too narrow, by our tests."], "values": {"electron_mass_mₑ": 0.49, "electron_masses_by_direction_mₑ": {"in the ab plane": 0.51, "along c": 0.45}, "electron_density_of_states_mass_mₑ": 0.48, "effective_density_of_conduction_states_at_300_K_per_cm3": 8.5e+18, "conduction_bottom_at": "Γ", "distance_to_the_next_conduction_band_eV": 1.32, "hole_mass_mₑ": 2.9, "hole_masses_by_direction_mₑ": {"in the ab plane": 1.9, "along c": "over 50"}, "hole_density_of_states_mass_mₑ": 16, "effective_density_of_valence_states_at_300_K_per_cm3": 1.6e+21, "valence_top_at": "Γ", "distance_to_the_next_valence_band_eV": 0.0}, "structure": {"cell": {"a": 7.968, "c": 12.624}, "sites": [["Cs", "4a", 0, 0, 0.25], ["Cs", "8h", 0.1789, 0.6789, 0], ["Mg", "4b", 0, 0.5, 0.25], ["F", "4c", 0, 0, 0], ["F", "16l", 0.1318, 0.6318, 0.3385]], "relaxed_in": "r²SCAN", "starting_structure": "a calculated one from the Alexandria database"}, "ground_state": {"method": "r²SCAN", "program": "dft", "energy_above_hull_meV_per_atom": 48, "magnetic_order": "none"}, "notes_on_the_results": {"notes": ["Holes, whose edge lies at Γ: 1.93 mₑ in the ab plane and over 120 along c, with a harmonic mean of 2.87. Their density-of-states mass, with all bands and valleys, is 16.2 mₑ. Two bands meet at the edge, to within 5 meV."]}, "run_times": {"this_property": ["r²SCAN single point with band energies, 2 runs (18 atoms, 3×3×3 k-mesh): 9 s (bands at 1 k-point) and 15 s (bands at 21 k-points) on 4 vCPUs (Intel Xeon).", "r²SCAN single point with band energies, 5 runs (18 atoms, 3×3×3 k-mesh): from 12 s (bands at 243 k-points) to 38 s (bands at 320 k-points) on 16 vCPUs (Intel Xeon), summing to 2.2 min.", "BoltzTraP2, band interpolation and Boltzmann transport (18 atoms, 7 bands, 599 irreducible k-points): 8 s on 4 vCPUs (AMD EPYC).", "Together these used 37 vCPU-minutes."]}}